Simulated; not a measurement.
{"formula": "Pd5PtAl2", "space_group": "Pbam", "property": "electric field gradients and quadrupole couplings", "method": {"name": "r²SCAN", "program": "our DFT code", "known_error": "These runs use's own PAW data, which differ from the ground state's."}, "notes": ["The gradients are for atoms at rest. Vzz is the tensor's principal value of largest size. A coupling is the size of eQVzz/h, for the isotope's tabulated quadrupole moment Q (Stone, IAEA, INDC(NDS)-0833, 2021). A site's number counts its element's sites in the structure's order.", "Spin–orbit coupling is left out, which can move the gradients at and beside Pt. In our tests it moved some heavy elements' by next to nothing, and Bi's in Bi₂Se₃ by over half.", "We haven't compared a gradient at Pt with measurement, so the known error doesn't cover it."], "caution": "Some of these results are doubtful; see the notes after them.", "structure": {"cell": {"a": 5.484, "b": 10.971, "c": 3.865}, "sites": [["Pd", "2a", 0, 0, 0], ["Pd", "4g", 0.0046, 0.2492, 0], ["Pd", "4h", 0.247, 0.8733, 0.5], ["Pt", "2c", 0, 0.5, 0], ["Al", "4h", 0.2455, 0.6229, 0.5]], "relaxed_in": "r²SCAN", "starting_structure": "a calculated one from the Alexandria database"}, "values": {"sites": {"Pd1": {"Vzz_1e21_V_per_m2": -4.67, "asymmetry": 0.2, "isotope": "105Pd", "quadrupole_coupling_size_MHz": 74.5, "highest_NQR_line_MHz": 22.2}, "Pd2": {"Vzz_1e21_V_per_m2": -4.27, "asymmetry": 0.14, "isotope": "105Pd", "quadrupole_coupling_size_MHz": 68.2, "highest_NQR_line_MHz": 20.4}, "Pd3": {"Vzz_1e21_V_per_m2": -4.48, "asymmetry": 0.18, "isotope": "105Pd", "quadrupole_coupling_size_MHz": 71.5, "highest_NQR_line_MHz": 21.3}, "Pt": {"Vzz_1e21_V_per_m2": -10.8, "asymmetry": 0.17, "Vzz_axis": "at 88° to its shortest bond (to Al)"}, "Al": {"Vzz_1e21_V_per_m2": 0.13, "asymmetry": 0.05, "isotope": "27Al", "quadrupole_coupling_size_MHz": 0.468, "highest_NQR_line_MHz": 0.14}}}, "ground_state": {"method": "r²SCAN", "program": "our DFT code", "energy_above_hull_meV_per_atom": 50, "magnetic_order": "none"}, "notes_on_the_results": {"notes": ["By Löwdin's projections in our DFT code, Pt's d orbitals hold 9.04 electrons, and dxy + dx²−y² − (dxz + dyz)/2 − dz² is 0.00, with z along the axis of Vzz. These counts move charge from anions to cations, so they compare only between sites with like neighbours, and to about 0.03 electron. A positive imbalance makes Vzz more positive, but uneven p orbitals, which aren't counted, often outweigh it.", "The gradient at Pd1, Pd2, Pd3 and Pt is what is left of large parts that cancel. In our repeats of gradients over 0.3 × 10²¹ V/m² that passed our other checks, our DFT code's and VASP's sizes differed by over a quarter at 3 of 36 sites of Pd.", "At Pd1, Pd2, Pd3 and Al, a coarser mesh of k-points may change the gradient by up to a quarter, or by 0.04 × 10²¹ V/m² where it is small."]}, "run_times": {"this_property": ["Our DFT code, r²SCAN single point with electric field gradients (16 atoms, 768 k-points): 35 s on 4 vCPUs (AMD EPYC).", "Our DFT code, r²SCAN single point with electric field gradients on a coarser k-mesh as a check (16 atoms, 420 k-points): 48 s on 4 vCPUs (Intel Xeon).", "Our DFT code, r²SCAN single point (16 atoms, 420 k-points): 15 s on 16 vCPUs (AMD EPYC).", "Together these used 9.5 vCPU-minutes."]}}